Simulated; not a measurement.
{"formula": "CuScO2", "space_group": "R-3m", "property": "relaxed structure and formation energy", "method": {"name": "r²SCAN", "program": "dft", "known_error": "On oxides and halides in our tests, it missed measured formation enthalpies by 0.07 eV per atom and volumes by 1% on average. Its competing phases and elements may have used one too. Put on one zero, their energies agreed within 0.13 meV per atom in nine of ten, but about one magnetic run in fifty ended in another state."}, "notes": ["A learned potential took the relaxation's first steps, and DFT finished it. No distortion of lower symmetry was looked for, except any that an order of spins or orbitals brings, so the crystal may be unstable against one.", "The hull is built from a list of measured and predicted phases of these elements, in the same method. Most of those were relaxed by a learned potential and then loosely by DFT, which in a few left the potential's cell as it was.", "In our tests the cohesive energies of 22 transition metals missed by 0.4 eV per atom on average, and a compound carries its elements' errors in proportion.", "The formation energy is relative to fcc Cu, hcp Sc (ferromagnetic in r²SCAN, unlike the real metal; the moments lower that metal by about 40 meV per Sc atom) and O₂ molecules.", "r²SCAN binds monovalent Cu in oxides too weakly against divalent Cu and the metal, by about 0.1 eV for each Cu atom in our test against measurement. So it makes Cu₂O unstable against CuO and Cu, though the real one is stable.", "r²SCAN puts Cu's and Ag's filled d levels too high, so such a compound's gap is typically 0.8 to 1.5 eV too narrow, and can close."], "structure": {"cell": {"a": 3.216, "c": 17.031}, "sites": [["Cu", "3a", 0, 0, 0], ["Sc", "3b", 0, 0, 0.5], ["O", "6c", 0, 0, 0.107]], "relaxed_in": "r²SCAN", "before_relaxation": {"source": "a measured one from the Crystallography Open Database", "space_group": "R-3m", "cell": {"a": 3.216, "c": 17.089}, "sites": [["Cu", "3a", 0, 0, 0], ["Sc", "3b", 0, 0, 0.5], ["O", "6c", 0, 0, 0.1052]]}}, "values": {"formation_energy_eV_per_atom": -2.591, "energy_above_hull_meV_per_atom": 12, "cohesive_energy_eV_per_atom": 5.99, "band_gap_eV": 2.47, "gap_is_direct": true, "least_direct_gap_eV": 2.47, "density_g_per_cm3": 4.59, "volume_Å3_per_atom": 12.71, "magnetic_order": "none", "dimensions_of_bonding": 3, "is_polar": false, "nearest_neighbours_Å": {"Cu–O": 1.82, "Sc–O": 2.12}, "neighbours": {"Cu": "2 O at 1.82 Å (180° apart)", "Sc": "6 O at 2.12 Å [ScO₆ octahedron, angles 81 to 99°]", "O": "1 Cu at 1.82 Å and 3 Sc at 2.12 Å"}, "shortest_distances_of_other_pairs_Å": {"Cu–Cu": 3.22, "Sc–Sc": 3.22, "Cu–Sc": 3.39}, "lowest_mixture_of_other_formulas": [{"formula": "Sc2O3", "space_group": "Ia-3", "share_of_atoms": 0.625, "formation_energy_eV_per_atom": -3.857, "structure_is_from": "the Materials Project"}, {"formula": "CuO", "space_group": "C2/c", "share_of_atoms": 0.25, "formation_energy_eV_per_atom": -0.771, "structure_is_from": "the Materials Project"}, {"formula": "Cu", "share_of_atoms": 0.125}], "energy_above_that_mixture_meV_per_atom": 12}, "measured": ["Measured at an unlisted temperature: a = 3.216 Å and c = 17.089 Å (Doumerc et al., Journal of Physics and Chemistry of Solids 48, 37, 1987; COD 1539824). The relaxed volume is 0.3% smaller. In the measured cell, the relaxed fractional coordinates put every atom within 0.04 Å of its measured place.", "The measured optical gap is 3.97 eV, the exciton's peak, at 20 K, by optical absorption, on a film, taken here to be of the form with space group R-3m (Hiraga et al., Applied Physics Letters, 2009).", "The measured binding energy of the exciton is 0.38 eV, the top of a reported range from 0.3 eV (quoted by Wang et al., arXiv:1706.03877, 2017).", "Measured: optical gap 3.88 eV (3-layer polytype, powder, UV-vis absorption spectra).", "Measured: volume 12.75 Å³/atom (diffraction)."], "notes_on_the_results": {"notes": ["Through its 6 O, Sc shares edges with 6 Sc. That count leaves out Cu.", "Another structure of this formula, a measured one (COD 4000163) in space group P6_3/mmc, is level with the crystal, and has nearly the same volume.", "The relaxed crystal is itself among the listed phases, one from the Materials Project, and the Materials Project or the COD lists a sample in its space group.", "No moments survive from a start with parallel spins.", "The band gap is direct, at the zone-boundary point k = (0.5, 0, 0.5). Here k is in the reciprocal axes of the conventional cell."]}, "run_times": {"relaxation_and_ground_state": ["r²SCAN single point, 2 runs (4 atoms): 4 s (196 k-points, spin-polarised) and 4 s (864 k-points) on 4 vCPUs (AMD EPYC).", "r²SCAN relaxation (4 atoms, 196 k-points, 5 steps): 4 s on 4 vCPUs (AMD EPYC).", "r²SCAN single point with band energies, 3 runs (4 atoms, 196 k-points): from 3 s (bands at 31 k-points) to 4 s (bands at 150 k-points) on 4 vCPUs (AMD EPYC), summing to 10 s.", "Together these used 88 vCPU-seconds."]}}